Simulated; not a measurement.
{"formula": "Mg2RhIn", "space_group": "I-4m2", "property": "Bader charges", "method": {"name": "r²SCAN, with Bader's analysis of the density", "program": "our DFT code", "known_error": "In our tests on over 100 crystals, our DFT code's and VASP's mean charges of an element differed by 0.01 e in the median, and by about 0.3 e at most, in perchlorates, where our DFT code's match a calculation with all the electrons."}, "notes": ["A Bader charge is not an oxidation state: in a salt it's usually smaller, and in an alloy it also counts how the atoms share the space.", "Our own script averages the atoms' charges, and gives any maximum of the density on a bond between two like atoms of a non-metal or metalloid to those atoms.", "Electrons between the atoms, as in an electride, count as an atom's unless the density has a maximum there."], "structure": {"cell": {"a": 4.077, "c": 8.437}, "sites": [["Mg", "2a", 0, 0, 0], ["Mg", "2c", 0, 0.5, 0.25], ["Rh", "2b", 0, 0, 0.5], ["In", "2d", 0, 0.5, 0.75]], "relaxed_in": "r²SCAN", "starting_structure": "a calculated one from the Alexandria database"}, "values": {"mean_charges_e": {"Mg": 1.54, "Rh": -2.13, "In": -0.94}, "mean_basin_volumes_Å3": {"Mg": 6.1, "Rh": 30.7, "In": 27.2}}, "ground_state": {"method": "r²SCAN", "program": "our DFT code", "energy_above_hull_meV_per_atom": 46, "magnetic_order": "none"}, "notes_on_the_results": {"notes": ["The remaining notes are on the crystal's structure and ground state.", "Another structure of this formula, one from Alexandria in space group P6_3/mmc, lies 20 meV per atom below the crystal."]}, "run_times": {"this_property": ["Our DFT code, r²SCAN single point with Bader charges (4 atoms, 3,200 k-points): 40 s on 4 vCPUs (Intel Xeon)."]}}